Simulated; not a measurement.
{"material": "amorphous SiO₂/largely crystalline HfO₂ with an oxide layer of Dy, at 3.6×10¹⁴ cations/cm²", "family": "thinner and thicker dipole layers between amorphous silica and largely crystalline hafnia", "design": {"dopant": "Dy", "codopant": null, "share": 50, "cations": 4}, "added_cations_1e14_per_cm2": {"Dy": 3.63}, "method": "Learned potentials made this structure. NEP89 quenched the two films, and PET-MAD relaxed them, and then, with every mass set to 25 u, melted the middle of the stack at 5000 K, held it at 3200 K for 4.5 ps, cooled it to 1400 K in 9 ps and then to 100 K, and relaxed it. r²SCAN in our DFT code at 500 eV (PAW, Γ point, dipole correction) then relaxed it for up to 12 steps, towards 0.12 eV/Å. Atoms tagged 0 stayed where the potentials put them, and those tagged 2 moved as one body. The undoped stacks' and crystalline oxides' values were calculated beforehand in our DFT code, with the same PAW files. A threshold shift is the vacuum step of a blank, which is the same stack with a layer of HfO₂, less this stack's. The learned potential is poor for open 4f shells, so it melted Y in place of Dy, and only the DFT relaxation tells the two apart. There Dy is trivalent, with its 4f electrons held in the core, so their levels are left out of the gap. The blank's layer has as many cations as this one. What HSE06 adds to the blank is taken from a blank with eight. No cell was tested for whether bonds still join the silica to the hafnia.", "check_against_measurements": "At this dose the method failed its check. With La, Al and Y, mean shifts from the blank were 0.165 V off, where predicting no shift gives 0.166, though the three came out in the measured order. From the stack with no layer, which wasn't the check's zero, they were 0.05 V off. The measured values were interpolated or scaled from other doses, and the other elements and quantities are unchecked at this one. Measured with Dy alone, in other stacks: about −0.25 V from a 1 nm cap, of which an unknown share reached the interface (Van Elshocht et al., Journal of Vacuum Science and Technology B 27, 209, 2009).", "limits": "There is no silicon channel, gate metal or fixed charge, and the layer was put at the interface by hand. The potentials have no explicit long-range electrostatics. PET-MAD's energies favour large dipoles more than r²SCAN's do, so it probably exaggerates differences between layers. The slab's free faces can set its gap. The melt's height is fixed by an assumed volume for each oxide, which the added thickness mostly repeats.", "note": "This is one small glass. Its step scatters from glass to glass by 0.6 to 1.2 V, depending on the layer, so only the mean of many is a prediction. A state's shares are as our DFT code divides it among the atoms, and another division would give other shares.", "caution": "Some of these results are doubtful; see the notes after them.", "zero_of_the_shifts": "The blank only adds HfO₂ to HfO₂, which should shift nothing, yet its vacuum step lies 0.21 ± 0.05 V from that of the stack with no layer, for an unknown cause. So the zero of these shifts is unsure by about that much, and those from the blank were mostly more negative than the measured ones. This layer's mean shift is negative from the blank and positive from the stack with no layer, so the calculation doesn't show which way it moves a threshold.", "threshold_shift_of_all_cells_V": {"mean": -0.096, "standard_error": 0.072, "cells": 127, "mean_from_the_stack_with_no_layer": 0.116}, "r2SCAN": {"vacuum_step_hafnia_less_silica_eV": -1.698, "slab_gap_eV": 3.973, "highest_filled_state_shares": {"O": 0.95, "Si": 0.02, "Hf": 0.01, "Dy": 0.03}, "lowest_empty_state_shares": {"O": 0.39, "Si": 0.0, "Hf": 0.6, "Dy": 0.0}, "threshold_shift_V": 0.327, "largest_force_left_eV_per_angstrom": 0.769, "dopants": {"Dy": {"effective_coordination_number": 5.3, "oxygen_bond_angstrom": 2.29, "share_of_its_oxygens_on_Si": 0.55, "share_of_its_oxygens_on_Hf": 0.7}}, "Si_O_Si_bridges": 41, "oxygens_on_one_Si": 14, "O_O_bonds": 0}, "structure_from_the_learned_potentials": {"cell_angstrom": [10.5, 10.5, 28.0], "elements": "O O O O O O O O O Si O O Si Si O Si Si Si O O O O O O O Si O O O O O Si O O O O O O O O O O Si Si Si O Si O O O Si O O O Si Si O O Si Si Si O Si O Si Si O O Si O Si Si O Hf O O O O O O O Hf Hf O O O Hf Hf O Hf O O O Hf Hf O Hf O O O Hf O O O O O O Hf O O O O Hf O O Hf O Hf Hf O O O O Hf O Hf O O O O O Hf O Hf Hf O Hf Hf O Hf O Hf O O O Dy O O Dy O Dy O Dy O", "tags": "1001000100101011101011011101100011011110001100100000001011101111101100002221211212211121211222111111121212112122211111221221121112222212212221221111111111", "positions_angstrom": [[4.448, 2.928, 8.63], [7.977, 2.748, 7.021], [0.426, 9.484, 7.604], [9.582, 3.918, 16.633], [2.584, 2.646, 5.894], [4.185, 0.449, 6.355], [9.515, 9.741, 5.417], [1.614, 5.814, 10.002], [2.039, 4.202, 7.92], [7.746, 1.691, 8.217], [8.519, 0.35, 11.512], [6.371, 1.012, 7.76], [3.268, 1.876, 9.18], [0.568, 9.525, 5.977], [2.328, 7.189, 12.176], [5.048, 4.298, 9.384], [1.586, 5.802, 11.603], [9.56, 9.828, 8.391], [6.225, 10.139, 10.56], [1.297, 8.131, 5.48], [8.532, 6.179, 10.298], [3.963, 0.568, 9.832], [8.597, 4.931, 5.78], [9.237, 8.26, 11.979], [7.397, 1.977, 9.812], [3.364, 3.287, 11.688], [0.085, 3.268, 6.392], [8.112, 6.24, 12.996], [4.076, 8.487, 10.443], [8.351, 9.051, 7.636], [9.152, 0.88, 8.221], [5.559, 10.349, 7.013], [3.618, 2.209, 12.833], [0.047, 5.955, 12.052], [2.138, 6.81, 7.656], [2.531, 2.637, 10.402], [9.997, 9.53, 9.926], [6.426, 1.543, 12.397], [2.389, 4.536, 12.194], [9.245, 4.48, 8.364], [2.243, 1.184, 8.046], [7.773, 6.522, 7.731], [9.058, 6.638, 11.789], [0.655, 0.08, 14.216], [9.147, 3.828, 6.855], [1.614, 5.299, 5.597], [7.102, 0.928, 11.051], [8.038, 7.598, 5.394], [1.598, 0.23, 5.644], [6.657, 4.666, 8.991], [1.607, 3.85, 6.402], [4.051, 5.562, 8.914], [10.165, 6.702, 6.76], [6.602, 9.758, 5.873], [5.811, 9.145, 17.762], [1.216, 6.734, 6.32], [7.873, 3.335, 13.797], [4.002, 8.946, 13.087], [4.863, 9.741, 9.772], [2.69, 1.112, 6.477], [3.87, 7.857, 11.914], [10.464, 9.284, 15.049], [9.672, 9.749, 11.516], [0.258, 10.302, 12.614], [7.171, 1.918, 13.858], [8.066, 5.465, 8.911], [4.717, 3.966, 10.962], [5.918, 1.863, 14.964], [8.619, 6.443, 6.358], [5.19, 9.317, 8.245], [2.451, 5.576, 8.668], [8.099, 9.102, 6.024], [5.538, 3.933, 20.788], [4.068, 7.433, 22.176], [2.772, 2.186, 22.551], [1.355, 0.372, 17.12], [5.214, 9.183, 22.601], [6.97, 3.882, 16.903], [3.969, 0.887, 16.533], [8.067, 3.934, 20.598], [6.84, 9.19, 19.054], [6.654, 5.683, 21.079], [1.403, 2.186, 21.076], [1.691, 2.208, 18.863], [1.664, 5.689, 18.878], [9.449, 2.175, 18.524], [1.405, 9.185, 21.074], [0.438, 5.501, 16.994], [10.466, 2.183, 22.602], [2.95, 0.549, 18.333], [3.714, 7.101, 15.344], [2.773, 9.188, 22.548], [2.771, 5.689, 22.55], [4.068, 0.433, 22.178], [0.293, 2.124, 16.856], [4.209, 2.165, 18.698], [3.031, 3.871, 18.424], [1.434, 7.522, 16.963], [6.433, 5.985, 15.258], [0.217, 6.03, 15.128], [5.702, 5.508, 17.077], [2.818, 7.435, 20.591], [4.239, 9.14, 18.163], [5.212, 5.682, 22.601], [9.051, 7.893, 16.739], [8.022, 5.686, 22.555], [6.899, 2.125, 18.803], [8.317, 3.895, 18.386], [0.288, 3.936, 20.789], [6.542, 10.488, 17.101], [0.289, 7.435, 20.788], [10.466, 9.185, 22.601], [9.318, 7.434, 22.181], [0.39, 1.526, 14.918], [9.292, 0.3, 16.851], [5.505, 2.137, 17.001], [1.707, 9.175, 18.942], [5.315, 7.368, 14.242], [4.066, 3.932, 22.179], [8.068, 0.435, 20.597], [9.402, 5.745, 18.392], [8.024, 2.186, 22.556], [8.069, 7.434, 20.597], [0.155, 9.212, 17.316], [1.622, 3.833, 16.924], [6.655, 2.185, 21.081], [4.436, 3.895, 16.87], [2.189, 10.09, 14.4], [9.377, 9.176, 18.888], [2.817, 0.435, 20.592], [5.54, 0.435, 20.789], [9.32, 0.433, 22.18], [0.289, 0.435, 20.785], [1.403, 5.686, 21.075], [2.821, 7.421, 18.485], [5.214, 2.184, 22.606], [6.656, 9.184, 21.078], [8.21, 0.488, 18.522], [5.542, 7.434, 20.788], [9.318, 3.934, 22.183], [8.023, 9.187, 22.554], [8.186, 7.419, 18.463], [2.815, 3.935, 20.595], [10.465, 5.685, 22.604], [6.904, 5.649, 18.834], [8.459, 5.056, 14.715], [4.13, 5.914, 18.335], [4.948, 6.749, 12.36], [8.084, 9.501, 15.272], [6.065, 9.114, 14.667], [4.196, 0.505, 14.088], [6.319, 7.688, 17.248], [1.777, 7.725, 14.575], [8.188, 0.742, 14.222]]}, "structure_after_r2SCAN": {"cell_angstrom": [10.5, 10.5, 28.0], "elements": "O O O O O O O O O Si O O Si Si O Si Si Si O O O O O O O Si O O O O O Si O O O O O O O O O O Si Si Si O Si O O O Si O O O Si Si O O Si Si Si O Si O Si Si O O Si O Si Si O Hf O O O O O O O Hf Hf O O O Hf Hf O Hf O O O Hf Hf O Hf O O O Hf O O O O O O Hf O O O O Hf O O Hf O Hf Hf O O O O Hf O Hf O O O O O Hf O Hf Hf O Hf Hf O Hf O Hf O O O Dy O O Dy O Dy O Dy O", "tags": "1001000100101011101011011101100011011110001100100000001011101111101100002221211212211121211222111111121212112122211111221221121112222212212221221111111111", "positions_angstrom": [[4.455, 2.938, 8.611], [7.977, 2.748, 7.021], [0.426, 9.484, 7.604], [9.728, 4.156, 16.203], [2.584, 2.646, 5.894], [4.185, 0.449, 6.355], [9.515, 9.741, 5.417], [1.584, 5.754, 10.006], [2.039, 4.202, 7.92], [7.746, 1.691, 8.217], [8.498, 0.137, 11.579], [6.371, 1.012, 7.76], [3.279, 1.885, 9.156], [0.568, 9.525, 5.977], [2.384, 7.059, 12.118], [5.043, 4.302, 9.375], [1.527, 5.706, 11.61], [9.56, 9.828, 8.391], [6.212, 10.046, 10.569], [1.297, 8.131, 5.48], [8.59, 6.293, 10.208], [4.009, 0.603, 9.822], [8.597, 4.931, 5.78], [9.669, 8.27, 11.922], [7.44, 1.891, 9.833], [3.35, 3.266, 11.648], [0.085, 3.268, 6.392], [7.994, 6.611, 12.765], [3.979, 8.527, 10.4], [8.351, 9.051, 7.636], [9.152, 0.88, 8.221], [5.559, 10.349, 7.013], [3.68, 2.184, 12.753], [-0.051, 5.83, 12.04], [2.138, 6.81, 7.656], [2.517, 2.632, 10.364], [10.053, 9.573, 9.883], [6.452, 1.472, 12.326], [2.314, 4.44, 12.202], [9.245, 4.48, 8.364], [2.243, 1.184, 8.046], [7.773, 6.522, 7.731], [9.128, 6.774, 11.66], [0.96, 0.263, 13.941], [9.147, 3.828, 6.855], [1.614, 5.299, 5.597], [7.143, 0.804, 11.027], [8.038, 7.598, 5.394], [1.598, 0.23, 5.644], [6.657, 4.666, 8.991], [1.607, 3.85, 6.402], [4.051, 5.562, 8.914], [10.165, 6.702, 6.76], [6.602, 9.758, 5.873], [5.999, 9.35, 17.331], [1.216, 6.734, 6.32], [7.841, 3.613, 13.275], [4.098, 8.659, 13.076], [4.84, 9.74, 9.754], [2.69, 1.112, 6.477], [3.92, 7.705, 11.779], [10.739, 9.478, 14.738], [9.838, 9.8, 11.457], [0.451, 10.525, 12.368], [7.255, 2.177, 13.634], [8.066, 5.465, 8.911], [4.692, 3.973, 10.944], [6.001, 2.158, 14.697], [8.619, 6.443, 6.358], [5.19, 9.317, 8.245], [2.451, 5.576, 8.668], [8.099, 9.102, 6.024], [5.674, 4.134, 20.373], [4.204, 7.634, 21.761], [2.908, 2.387, 22.136], [1.558, 0.569, 16.742], [5.35, 9.384, 22.186], [7.055, 4.048, 16.54], [4.208, 0.99, 16.204], [8.203, 4.135, 20.183], [6.979, 9.421, 18.647], [6.79, 5.884, 20.664], [1.539, 2.387, 20.661], [1.808, 2.403, 18.443], [1.805, 5.91, 18.47], [9.555, 2.409, 18.103], [1.541, 9.386, 20.658], [0.608, 5.719, 16.616], [10.602, 2.384, 22.187], [3.124, 0.732, 17.951], [4.444, 6.882, 15.18], [2.909, 9.389, 22.133], [2.907, 5.89, 22.135], [4.204, 0.634, 21.763], [0.469, 2.325, 16.519], [4.319, 2.389, 18.332], [3.169, 4.104, 18.026], [1.752, 7.734, 16.553], [6.978, 6.132, 15.004], [0.546, 6.235, 14.746], [5.754, 5.768, 16.564], [2.954, 7.636, 20.176], [4.427, 9.311, 17.753], [5.348, 5.883, 22.186], [9.293, 8.078, 16.362], [8.158, 5.887, 22.14], [7.018, 2.278, 18.415], [8.423, 4.139, 17.964], [0.424, 4.136, 20.374], [6.783, 10.624, 16.617], [0.425, 7.636, 20.373], [10.602, 9.386, 22.186], [9.454, 7.635, 21.766], [0.672, 1.722, 14.581], [9.54, 0.483, 16.503], [5.652, 2.41, 16.704], [1.876, 9.359, 18.549], [5.888, 7.338, 13.758], [4.202, 4.133, 21.764], [8.204, 0.636, 20.182], [9.549, 5.946, 17.999], [8.16, 2.388, 22.141], [8.205, 7.634, 20.182], [0.359, 9.402, 16.961], [1.764, 4.053, 16.539], [6.791, 2.386, 20.666], [4.535, 4.099, 16.473], [2.477, 10.216, 14.096], [9.529, 9.374, 18.505], [2.953, 0.636, 20.177], [5.676, 0.636, 20.374], [9.456, 0.634, 21.765], [0.425, 0.636, 20.37], [1.539, 5.887, 20.66], [3.058, 7.616, 18.118], [5.35, 2.385, 22.191], [6.792, 9.385, 20.663], [8.379, 0.678, 18.112], [5.678, 7.635, 20.373], [9.454, 4.135, 21.768], [8.159, 9.388, 22.139], [8.332, 7.608, 18.045], [2.951, 4.136, 20.18], [10.601, 5.886, 22.188], [7.038, 5.866, 18.407], [8.81, 5.164, 14.267], [4.293, 6.067, 18.041], [5.109, 6.657, 11.995], [8.372, 9.726, 14.86], [6.426, 9.193, 14.093], [4.508, 0.57, 13.889], [6.524, 7.902, 16.841], [2.256, 7.891, 14.406], [8.366, 1.169, 14.164]]}, "notes_on_the_results": {"known_limit": "Where our DFT code holds a lanthanide's 4f shell in the core, it uses pslibrary's PAW files with an added f projector. That projector was set by agreement with VASP, so a repeat in VASP isn't wholly independent. "}, "run_times": ["melt and quench of 2 cells with the learned potential PET-MAD, 64 runs (154 atoms): 2,453 to 8,651 s each on 4 vCPUs (AMD EPYC, Intel Xeon).", "r²SCAN relaxation in our DFT code, 128 runs (154 atoms): 119 to 1,497 s each on 16 vCPUs (AMD EPYC, Intel Xeon).", "HSE06 single point in our DFT code, 4 runs (154 atoms): 420 to 805 s each on 16 vCPUs (AMD EPYC, Intel Xeon)."]}